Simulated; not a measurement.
{"series": "A free film of monoclinic (P2₁/c) HfO2 with (-111) faces, 6 layers of cations thick, at its crystal's own lattice, with both faces ended alike, doped with 1 × (1 Al for Hf and 1 interstitial H) in the cell", "what_changes": "the ending", "about": "These values are gathered from the members' own records, and the series may have further members that aren't given here. A pair of members is compared in the methods that have both. The methods disagree on it if two put it in opposite orders, each by more than any stated margin, and it's otherwise too close to tell if one is within that margin. Signs are counted likewise. A percentage is null where the mean size is within the margin. Agreement between methods doesn't show that they're right.", "quantities": [{"quantity": "the segregation energy from the middle to the top layer, in eV for each atom of the first-named dopant", "methods_and_checks": ["Single points, in VASP unless another code is named, on r²SCAN+rVV10 structures that the learned potential PET-MAD searched, at 0 K with static nuclei. One-shot HSE06 is HSE06's energy and levels on r²SCAN+rVV10's orbitals, without self-consistency. Each member is in the lowest form that was found to keep its phase and its dopants' depth, and their sites in those needn't be alike. r²SCAN+rVV10's segregation energies, against 4 estimated from annealed surfaces (Y in ZrO2 and Al2O3, Ca in MgO and Mg in Al2O3): 143% off on average (our mark is 50%), and 3 are too large in size; 4 of 4 have the right sign. This missed our marks. Their trends across dopants, and the solution energies, are unchecked. A search with twice the effort, from another seed, found a lower form, by over 0.05 eV a cell, in 3 of 35 of the dopants' depths that keep their phase. The largest gain was 1.05 eV a cell, or 70% of their mean solution energy."], "members": [{"member": "bare", "r²SCAN+rVV10": -1.322, "r²SCAN": -1.318, "PBEsol": -1.21, "LDA": -1.226, "one-shot HSE06": -1.355}, {"member": "2 × (H2O taken up) on each face", "r²SCAN+rVV10": -0.853, "r²SCAN": -0.841, "PBEsol": -0.701, "LDA": -0.666, "one-shot HSE06": -0.841}], "agreement": {"margin": 0.03, "all methods": {"on_each_member's_sign": {"agree": 2, "disagree": 0}, "on_each_pair's_order": {"agree": 1, "disagree": 0}}, "r²SCAN against r²SCAN+rVV10": {"on_each_member's_sign": {"agree": 2, "disagree": 0}, "on_each_pair's_order": {"agree": 1, "disagree": 0}, "mean_difference": 0.008, "mean_absolute_difference_as_percent_of_the_mean_size": 0.7, "mean_absolute_difference_in_changes_between_members_as_percent_of_their_mean_size": 1.7}, "PBEsol against r²SCAN+rVV10": {"on_each_member's_sign": {"agree": 2, "disagree": 0}, "on_each_pair's_order": {"agree": 1, "disagree": 0}, "mean_difference": 0.132, "mean_absolute_difference_as_percent_of_the_mean_size": 12.1, "mean_absolute_difference_in_changes_between_members_as_percent_of_their_mean_size": 8.5}, "LDA against r²SCAN+rVV10": {"on_each_member's_sign": {"agree": 2, "disagree": 0}, "on_each_pair's_order": {"agree": 1, "disagree": 0}, "mean_difference": 0.142, "mean_absolute_difference_as_percent_of_the_mean_size": 13.0, "mean_absolute_difference_in_changes_between_members_as_percent_of_their_mean_size": 19.4}, "one-shot HSE06 against r²SCAN+rVV10": {"on_each_member's_sign": {"agree": 2, "disagree": 0}, "on_each_pair's_order": {"agree": 1, "disagree": 0}, "mean_difference": -0.0105, "mean_absolute_difference_as_percent_of_the_mean_size": 2.1, "mean_absolute_difference_in_changes_between_members_as_percent_of_their_mean_size": 9.6}}}, {"quantity": "the segregation energy from the middle to the second layer, in eV for each atom of the first-named dopant", "methods_and_checks": ["Single points, in VASP unless another code is named, on r²SCAN+rVV10 structures that the learned potential PET-MAD searched, at 0 K with static nuclei. One-shot HSE06 is HSE06's energy and levels on r²SCAN+rVV10's orbitals, without self-consistency. Each member is in the lowest form that was found to keep its phase and its dopants' depth, and their sites in those needn't be alike. r²SCAN+rVV10's segregation energies, against 4 estimated from annealed surfaces (Y in ZrO2 and Al2O3, Ca in MgO and Mg in Al2O3): 143% off on average (our mark is 50%), and 3 are too large in size; 4 of 4 have the right sign. This missed our marks. Their trends across dopants, and the solution energies, are unchecked. A search with twice the effort, from another seed, found a lower form, by over 0.05 eV a cell, in 3 of 35 of the dopants' depths that keep their phase. The largest gain was 1.05 eV a cell, or 70% of their mean solution energy."], "members": [{"member": "bare", "r²SCAN+rVV10": -0.264, "r²SCAN": -0.254, "PBEsol": -0.23, "LDA": -0.234, "one-shot HSE06": -0.255}, {"member": "2 × (H2O taken up) on each face", "r²SCAN+rVV10": -0.125, "r²SCAN": -0.092, "PBEsol": -0.119, "LDA": -0.177, "one-shot HSE06": -0.082}], "agreement": {"margin": 0.03, "all methods": {"on_each_member's_sign": {"agree": 2, "disagree": 0}, "on_each_pair's_order": {"agree": 1, "disagree": 0}}, "r²SCAN against r²SCAN+rVV10": {"on_each_member's_sign": {"agree": 2, "disagree": 0}, "on_each_pair's_order": {"agree": 1, "disagree": 0}, "mean_difference": 0.0215, "mean_absolute_difference_as_percent_of_the_mean_size": 11.1, "mean_absolute_difference_in_changes_between_members_as_percent_of_their_mean_size": 16.5}, "PBEsol against r²SCAN+rVV10": {"on_each_member's_sign": {"agree": 2, "disagree": 0}, "on_each_pair's_order": {"agree": 1, "disagree": 0}, "mean_difference": 0.02, "mean_absolute_difference_as_percent_of_the_mean_size": 10.3, "mean_absolute_difference_in_changes_between_members_as_percent_of_their_mean_size": 20.1}, "LDA against r²SCAN+rVV10": {"on_each_member's_sign": {"agree": 2, "disagree": 0}, "on_each_pair's_order": {"agree": 1, "disagree": 0}, "mean_difference": -0.011, "mean_absolute_difference_as_percent_of_the_mean_size": 21.1, "mean_absolute_difference_in_changes_between_members_as_percent_of_their_mean_size": 59.0}, "one-shot HSE06 against r²SCAN+rVV10": {"on_each_member's_sign": {"agree": 2, "disagree": 0}, "on_each_pair's_order": {"agree": 1, "disagree": 0}, "mean_difference": 0.026, "mean_absolute_difference_as_percent_of_the_mean_size": 13.4, "mean_absolute_difference_in_changes_between_members_as_percent_of_their_mean_size": 24.5}}}, {"quantity": "the segregation energy from the second to the top layer, in eV for each atom of the first-named dopant", "methods_and_checks": ["Single points, in VASP unless another code is named, on r²SCAN+rVV10 structures that the learned potential PET-MAD searched, at 0 K with static nuclei. One-shot HSE06 is HSE06's energy and levels on r²SCAN+rVV10's orbitals, without self-consistency. Each member is in the lowest form that was found to keep its phase and its dopants' depth, and their sites in those needn't be alike. r²SCAN+rVV10's segregation energies, against 4 estimated from annealed surfaces (Y in ZrO2 and Al2O3, Ca in MgO and Mg in Al2O3): 143% off on average (our mark is 50%), and 3 are too large in size; 4 of 4 have the right sign. This missed our marks. Their trends across dopants, and the solution energies, are unchecked. A search with twice the effort, from another seed, found a lower form, by over 0.05 eV a cell, in 3 of 35 of the dopants' depths that keep their phase. The largest gain was 1.05 eV a cell, or 70% of their mean solution energy."], "members": [{"member": "bare", "r²SCAN+rVV10": -1.058, "r²SCAN": -1.065, "PBEsol": -0.98, "LDA": -0.992, "one-shot HSE06": -1.1}, {"member": "2 × (H2O taken up) on each face", "r²SCAN+rVV10": -0.728, "r²SCAN": -0.749, "PBEsol": -0.582, "LDA": -0.49, "one-shot HSE06": -0.759}], "agreement": {"margin": 0.03, "all methods": {"on_each_member's_sign": {"agree": 2, "disagree": 0}, "on_each_pair's_order": {"agree": 1, "disagree": 0}}, "r²SCAN against r²SCAN+rVV10": {"on_each_member's_sign": {"agree": 2, "disagree": 0}, "on_each_pair's_order": {"agree": 1, "disagree": 0}, "mean_difference": -0.014, "mean_absolute_difference_as_percent_of_the_mean_size": 1.6, "mean_absolute_difference_in_changes_between_members_as_percent_of_their_mean_size": 4.2}, "PBEsol against r²SCAN+rVV10": {"on_each_member's_sign": {"agree": 2, "disagree": 0}, "on_each_pair's_order": {"agree": 1, "disagree": 0}, "mean_difference": 0.112, "mean_absolute_difference_as_percent_of_the_mean_size": 12.5, "mean_absolute_difference_in_changes_between_members_as_percent_of_their_mean_size": 20.6}, "LDA against r²SCAN+rVV10": {"on_each_member's_sign": {"agree": 2, "disagree": 0}, "on_each_pair's_order": {"agree": 1, "disagree": 0}, "mean_difference": 0.152, "mean_absolute_difference_as_percent_of_the_mean_size": 17.0, "mean_absolute_difference_in_changes_between_members_as_percent_of_their_mean_size": 52.1}, "one-shot HSE06 against r²SCAN+rVV10": {"on_each_member's_sign": {"agree": 2, "disagree": 0}, "on_each_pair's_order": {"agree": 1, "disagree": 0}, "mean_difference": -0.0365, "mean_absolute_difference_as_percent_of_the_mean_size": 4.1, "mean_absolute_difference_in_changes_between_members_as_percent_of_their_mean_size": 3.3}}}, {"quantity": "the solution energy in the middle, against the dopants' and the host's own compounds and free H2O at 0 K, in eV for each atom of the first-named dopant", "methods_and_checks": ["Single points, in VASP unless another code is named, on r²SCAN+rVV10 structures that the learned potential PET-MAD searched, at 0 K with static nuclei. One-shot HSE06 is HSE06's energy and levels on r²SCAN+rVV10's orbitals, without self-consistency. Each member is in the lowest form that was found to keep its phase and its dopants' depth, and their sites in those needn't be alike. r²SCAN+rVV10's segregation energies, against 4 estimated from annealed surfaces (Y in ZrO2 and Al2O3, Ca in MgO and Mg in Al2O3): 143% off on average (our mark is 50%), and 3 are too large in size; 4 of 4 have the right sign. This missed our marks. Their trends across dopants, and the solution energies, are unchecked. A search with twice the effort, from another seed, found a lower form, by over 0.05 eV a cell, in 3 of 35 of the dopants' depths that keep their phase. The largest gain was 1.05 eV a cell, or 70% of their mean solution energy."], "members": [{"member": "bare", "r²SCAN+rVV10": 1.113, "r²SCAN": 1.132, "PBEsol": 1.049, "LDA": 0.958, "one-shot HSE06": 1.227}, {"member": "2 × (H2O taken up) on each face", "r²SCAN+rVV10": 1.076, "r²SCAN": 1.101, "PBEsol": 1.015, "LDA": 0.924, "one-shot HSE06": 1.207}], "agreement": {"margin": 0.03, "all methods": {"on_each_member's_sign": {"agree": 2, "disagree": 0}, "on_each_pair's_order": {"agree": 0, "disagree": 0, "too_close_to_tell": 1}}, "r²SCAN against r²SCAN+rVV10": {"on_each_member's_sign": {"agree": 2, "disagree": 0}, "on_each_pair's_order": {"agree": 1, "disagree": 0}, "mean_difference": 0.022, "mean_absolute_difference_as_percent_of_the_mean_size": 2.0, "mean_absolute_difference_in_changes_between_members_as_percent_of_their_mean_size": 16.2}, "PBEsol against r²SCAN+rVV10": {"on_each_member's_sign": {"agree": 2, "disagree": 0}, "on_each_pair's_order": {"agree": 1, "disagree": 0}, "mean_difference": -0.0625, "mean_absolute_difference_as_percent_of_the_mean_size": 5.7, "mean_absolute_difference_in_changes_between_members_as_percent_of_their_mean_size": 8.1}, "LDA against r²SCAN+rVV10": {"on_each_member's_sign": {"agree": 2, "disagree": 0}, "on_each_pair's_order": {"agree": 1, "disagree": 0}, "mean_difference": -0.154, "mean_absolute_difference_as_percent_of_the_mean_size": 14.0, "mean_absolute_difference_in_changes_between_members_as_percent_of_their_mean_size": 8.1}, "one-shot HSE06 against r²SCAN+rVV10": {"on_each_member's_sign": {"agree": 2, "disagree": 0}, "on_each_pair's_order": {"agree": 0, "disagree": 0, "too_close_to_tell": 1}, "mean_difference": 0.123, "mean_absolute_difference_as_percent_of_the_mean_size": 11.2, "mean_absolute_difference_in_changes_between_members_as_percent_of_their_mean_size": 45.9}}}, {"quantity": "the solution energy in the top layer, against the dopants' and the host's own compounds and free H2O at 0 K, in eV for each atom of the first-named dopant", "methods_and_checks": ["Single points, in VASP unless another code is named, on r²SCAN+rVV10 structures that the learned potential PET-MAD searched, at 0 K with static nuclei. One-shot HSE06 is HSE06's energy and levels on r²SCAN+rVV10's orbitals, without self-consistency. Each member is in the lowest form that was found to keep its phase and its dopants' depth, and their sites in those needn't be alike. r²SCAN+rVV10's segregation energies, against 4 estimated from annealed surfaces (Y in ZrO2 and Al2O3, Ca in MgO and Mg in Al2O3): 143% off on average (our mark is 50%), and 3 are too large in size; 4 of 4 have the right sign. This missed our marks. Their trends across dopants, and the solution energies, are unchecked. A search with twice the effort, from another seed, found a lower form, by over 0.05 eV a cell, in 3 of 35 of the dopants' depths that keep their phase. The largest gain was 1.05 eV a cell, or 70% of their mean solution energy."], "members": [{"member": "bare", "r²SCAN+rVV10": -0.209, "r²SCAN": -0.186, "PBEsol": -0.161, "LDA": -0.268, "one-shot HSE06": -0.128}, {"member": "2 × (H2O taken up) on each face", "r²SCAN+rVV10": 0.223, "r²SCAN": 0.26, "PBEsol": 0.314, "LDA": 0.258, "one-shot HSE06": 0.367}], "agreement": {"margin": 0.03, "all methods": {"on_each_member's_sign": {"agree": 2, "disagree": 0}, "on_each_pair's_order": {"agree": 1, "disagree": 0}}, "r²SCAN against r²SCAN+rVV10": {"on_each_member's_sign": {"agree": 2, "disagree": 0}, "on_each_pair's_order": {"agree": 1, "disagree": 0}, "mean_difference": 0.03, "mean_absolute_difference_as_percent_of_the_mean_size": 13.9, "mean_absolute_difference_in_changes_between_members_as_percent_of_their_mean_size": 3.2}, "PBEsol against r²SCAN+rVV10": {"on_each_member's_sign": {"agree": 2, "disagree": 0}, "on_each_pair's_order": {"agree": 1, "disagree": 0}, "mean_difference": 0.0695, "mean_absolute_difference_as_percent_of_the_mean_size": 32.2, "mean_absolute_difference_in_changes_between_members_as_percent_of_their_mean_size": 10.0}, "LDA against r²SCAN+rVV10": {"on_each_member's_sign": {"agree": 2, "disagree": 0}, "on_each_pair's_order": {"agree": 1, "disagree": 0}, "mean_difference": -0.012, "mean_absolute_difference_as_percent_of_the_mean_size": 21.8, "mean_absolute_difference_in_changes_between_members_as_percent_of_their_mean_size": 21.8}, "one-shot HSE06 against r²SCAN+rVV10": {"on_each_member's_sign": {"agree": 2, "disagree": 0}, "on_each_pair's_order": {"agree": 1, "disagree": 0}, "mean_difference": 0.112, "mean_absolute_difference_as_percent_of_the_mean_size": 52.1, "mean_absolute_difference_in_changes_between_members_as_percent_of_their_mean_size": 14.6}}}, {"quantity": "the change in the top's vacuum level over the bottom's, with the dopants in the top layer, in eV", "methods_and_checks": [{"for": ["bare"], "about": "Single points, in VASP unless another code is named, on r²SCAN+rVV10 structures that the learned potential PET-MAD searched, at 0 K with static nuclei. One-shot HSE06 is HSE06's energy and levels on r²SCAN+rVV10's orbitals, without self-consistency. Each member is in the lowest form that was found to keep its phase and its dopants' depth, and their sites in those needn't be alike. It hasn't been checked against measurements. A search with twice the effort, from another seed, found a lower form, by over 0.05 eV a cell, in 3 of 35 of the dopants' depths that keep their phase. The largest gain was 1.05 eV a cell, or 70% of their mean solution energy. A doped film often has several nearly tied forms, and which is lowest can change the vacuum's step by 1 eV, or as much as its whole size."}, {"for": ["2 × (H2O taken up) on each face"], "about": "Single points, in VASP unless another code is named, on r²SCAN+rVV10 structures that the learned potential PET-MAD searched, at 0 K with static nuclei. One-shot HSE06 is HSE06's energy and levels on r²SCAN+rVV10's orbitals, without self-consistency. Each member is in the lowest form that was found to keep its phase and its dopants' depth, and their sites in those needn't be alike. It hasn't been checked against measurements. A search with twice the effort, from another seed, found a lower form, by over 0.05 eV a cell, in 3 of 35 of the dopants' depths that keep their phase. The largest gain was 1.05 eV a cell, or 70% of their mean solution energy. With hydrogen on the faces, the levels depend on which of several nearly tied arrangements is lowest. In 33 of our first 94 watered films with several forms, those within 0.1 eV of each other differed by over 0.5 eV in the vacuum's step, and by up to 1.9 eV, or 30% of an ionisation energy. A doped film often has several nearly tied forms, and which is lowest can change the vacuum's step by 1 eV, or as much as its whole size."}], "members": [{"member": "bare", "r²SCAN+rVV10": -0.3, "r²SCAN": -0.29, "PBEsol": -0.29, "LDA": -0.31}, {"member": "2 × (H2O taken up) on each face", "r²SCAN+rVV10": -0.18, "r²SCAN": -0.17, "PBEsol": -0.19, "LDA": -0.2}], "agreement": {"margin": 0.05, "all methods": {"on_each_member's_sign": {"agree": 2, "disagree": 0}, "on_each_pair's_order": {"agree": 1, "disagree": 0}}, "r²SCAN against r²SCAN+rVV10": {"on_each_member's_sign": {"agree": 2, "disagree": 0}, "on_each_pair's_order": {"agree": 1, "disagree": 0}, "mean_difference": 0.01, "mean_absolute_difference_as_percent_of_the_mean_size": 4.2, "mean_absolute_difference_in_changes_between_members_as_percent_of_their_mean_size": 0.0}, "PBEsol against r²SCAN+rVV10": {"on_each_member's_sign": {"agree": 2, "disagree": 0}, "on_each_pair's_order": {"agree": 1, "disagree": 0}, "mean_difference": 0.0, "mean_absolute_difference_as_percent_of_the_mean_size": 4.2, "mean_absolute_difference_in_changes_between_members_as_percent_of_their_mean_size": 16.7}, "LDA against r²SCAN+rVV10": {"on_each_member's_sign": {"agree": 2, "disagree": 0}, "on_each_pair's_order": {"agree": 1, "disagree": 0}, "mean_difference": -0.015, "mean_absolute_difference_as_percent_of_the_mean_size": 6.3, "mean_absolute_difference_in_changes_between_members_as_percent_of_their_mean_size": 8.3}}}]}